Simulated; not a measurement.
{"subject": "A step of wet etching: the Si–Sn bond of Si(OH)₃–SnH₃, attacked in water by H₂O₂, as an oxidant, with 3 further water molecules", "context": "The cluster is a free molecule that stands for one site of SiGeSn, with no lattice to hold it. The etchant is met in peroxide baths. Clusters and etchants are crossed systematically, so this needn't be a workable etch, and one step's rate isn't a film's etch rate.", "cluster_smiles": "O[Si:1](O)(O)[SnH3:2]", "etchant_smiles": "[OH:3][OH:4]", "numbered_atoms": "1 is the centre, 2 leaves it, and 3 or an atom like it attacks, and parts from 4. Protons on N, O, S and halogens are free to move, so the names are of the starting forms.", "total_charge": 0, "method": {"search": "A learned potential (OrbMol-v2), with a correction for the solvent that we fitted to DFT, searched at random for the complexes, intermediates and saddles, with protons passing directly or by way of the other molecules. It kept only paths on which the named etchant breaks the named bond, though a water may bind the centre too, and which leave the cluster's other bonds whole. So an attack by another of the molecules, on another bond or on a capping group may be faster. Most of that search ran on a quicker network that we taught to copy the potential, which then refined the lowest. A further search sought only a 1,2-shift, in which the oxidant's O binds one end of the bond, and the other end moves on to it as the oxidant splits. All structures are closed shells, so no path by way of radicals, or of the solid's own electrons and holes, was searched.", "structures_and_vibrations": "B3LYP-D4 in PySCF, in a C-PCM continuum of water with SMD's radii (but at least 2 Å for metals), then converged the lowest candidates, followed each saddle downhill to both its ends by relaxations in short steps, and gave the vibrations, by differences of its forces. Its basis is def2-SVP on H to F, and def2-TZVP on heavier atoms without the main groups' f functions, with diffuse functions on N, chalcogens and halogens. Every structure, vibration and energy here is from DFT or beyond. ", "energies": "Final energies are single points by PySCF, in the def2-TZVPD basis with density fitting, in SMD's continuum of water at 25 °C, with SMD18's radii for Br and I and at least 2 Å for each metal. Elements past Kr have def2's scalar-relativistic core potentials, and there is no other relativity, no spin–orbit coupling and no counterpoise correction. The second continuum is C-PCM, with 1.2 times the van der Waals radii (1.32 Å for H, and at least 2.4 Å for metals) and no surface tensions. The values in a vacuum are on the same structures. There most ions with two or more negative charges don't bind their last electrons, which only the basis holds in. CCSD(T) is a composite estimate of its basis limit in a vacuum, with ωB97M-V's solvation energy added: Hartree–Fock in quadruple zeta, MP2's correlation extrapolated from triple and quadruple zeta (both by PySCF), and Psi4's DLPNO-CCSD(T) less its local MP2 in triple zeta, with its normal cut-offs, but for a tight one on pairs and looser ones on triples. The bases are jun-cc-pV(n+d)Z for H, B to F and Al to Cl, cc-pwCVnZ for the d block, and aug-cc-pwCVnZ less its highest diffuse shell for the heavier p block, with core potentials from Cu on. The d block's outer cores and the heavier p block's d shells are correlated, and other cores are frozen. On 14 small reactions of ours, the local approximation was 0.014 eV (0.6% of their mean size) from canonical CCSD(T) on average, and at most 0.04 eV (3%), and bound every complex a little too weakly.", "charges_and_bond_orders": "Charges, Wiberg's bond orders (both in intrinsic atomic orbitals) and frontier levels are ωB97M-V's in SMD. Atoms are numbered by their lines in that point's own structure, and angles are in degrees.", "free_energies": "A free energy adds to each method's energy the zero-point and thermal terms of a rigid rotor and harmonic oscillator, with Grimme's free-rotor entropy for soft modes, at 1 mol/L. Each state is the lowest arrangement that was found for it, with no symmetry number or entropy of conformers, so values are for one bond. Changes of conformer and of hydrogen bonds, the moves of protons away from an intermediate's centre or within the reactants' and products' complexes, and a metal's uptake of water are all taken to be fast.", "barriers_and_rates": "The barrier is the largest rise in free energy along the path, from the separate reactants, their complex, or any intermediate that is reached before that rise's top. B3LYP-D4, with estimated thermal terms, judges which minima off the path are so reached. But where such a minimum seemed deep enough to raise the barrier, and its way in lay within about 30 kJ/mol of that top, ωB97M-V at 25 °C settles it for all methods. Every method's barrier is along the path that is lowest by ωB97M-V, which needn't be its own lowest. Rates are Eyring's, with no tunnelling or recrossing. The continuum is that of pure water at 25 °C at every temperature, which is a rough stand-in for a hot or concentrated bath, and its own entropy is counted in the energy. Bringing molecules together costs a gas's entropy here, so a barrier from the separate reactants probably grows too fast with temperature, by roughly 15 kJ/mol in 100 K, and these rates give no reliable activation energy."}, "known_errors": "These calculations missed their check against measurements, in every method. On 31 measured rates of molecules in water, ωB97M-V's barriers are 13 kJ/mol (17%) off on average, which is over a hundredfold in rate. It orders 49 of 53 clearly different pairs of molecules' rates rightly, but its differences are about as far off as the measured ones are large. Against 19 etch rates of Si, Ge and their compounds, each taken as one site's barrier, it's 27 kJ/mol (30%) off, and orders only 16 of 21 clear pairs rightly, so it doesn't predict selectivities. Its 22 activation energies are 30 kJ/mol (51%) too low on average. No molecule tested an oxidation, fluoride's attack on Si, or any bond of Si or Ge but Si–O, and nothing tested HfO₂, ZrO₂, a low-k film or any III–V compound but AlN. In our oxidations by peroxides, ωB97M-V is on average 14 kJ/mol (about 12% of the barrier) above CCSD(T) at 100 highest saddles whose O–O is over 1.7 Å, by up to 49, but on average level with it at 292 shorter ones. So a barrier with a long O–O is probably too high, and its choice between two mechanisms with unlike O–O lengths is unreliable. The products' complex is the lowest oxidised form that was found, which may lie further steps beyond the last saddle. In our own tests, three new searches in place of the one, with an earlier and less thorough way of following them up, moved 102 barriers by 4 kJ/mol (6%) on average, 13 of them by over 10, and by at most 26. Converging and vibrating the structures again in a triple-zeta basis on every atom moved 21 smaller cases' barriers by 1.2 kJ/mol (1.4%) on average, and by at most 4. The forces leave out the grid's response. Adding it, on a finer grid, moved 34 structures' free energies by 0.3 kJ/mol on average (0.4% of a typical barrier), and by at most 3.", "separate_reactants": {"about": "The zero of every level is the cluster alone at 1 mol/L, and the etchant together with its waters at 1 mol/L, each in the continuum.", "cluster": {"centre": "Si2", "centre's_charge": 1.52, "centre's_neighbours": [{"atoms": "Si2–Sn5", "group": "SnH₃, which leaves", "length_ang": 2.579, "bond_order": 0.88, "charge": 0.41}, {"atoms": "Si2–O1", "group": "OH", "length_ang": 1.648, "bond_order": 0.74, "charge": -0.92, "hydrogen_bonds_accepted": 0, "angle_from_the_leaving_atom": 112}, {"atoms": "Si2–O3", "group": "OH", "length_ang": 1.648, "bond_order": 0.74, "charge": -0.92, "hydrogen_bonds_accepted": 0, "angle_from_the_leaving_atom": 113}, {"atoms": "Si2–O4", "group": "OH", "length_ang": 1.647, "bond_order": 0.74, "charge": -0.92, "hydrogen_bonds_accepted": 0, "angle_from_the_leaving_atom": 112}], "highest_filled_eV": -9.431, "lowest_empty_eV": 0.665}, "etchant_with_its_waters": {"molecules": "H₂O₂ + 3 H₂O", "highest_filled_eV": -10.452}}, "mechanism": "oxidation in several steps", "lowest_path_found": [{"point": "the reactants' complex", "molecules": "SiSnH₆O₃ + H₂O₂ + 3 H₂O", "free_energy_at_25_C_kJ_per_mol": {"ωB97M-V": 23.4, "PBE0-D3(BJ)": 18.2, "r²SCAN-D4": 18.1, "LC-ωPBE-D3(BJ)": 25.4, "ωB97M-V in C-PCM": 19.1}, "energy_without_thermal_terms_by_ωB97M-V_kJ_per_mol": -42.9, "centre": "Si2", "centre's_charge": 1.46, "centre's_neighbours": [{"atoms": "Si2–Sn5", "group": "SnH₃, which leaves", "length_ang": 2.568, "bond_order": 0.91, "charge": 0.47}, {"atoms": "Si2–O1", "group": "OH", "length_ang": 1.639, "bond_order": 0.79, "charge": -0.93, "hydrogen_bonds_accepted": 0, "angle_from_the_leaving_atom": 108}, {"atoms": "Si2–O3", "group": "OH", "length_ang": 1.674, "bond_order": 0.68, "charge": -0.89, "hydrogen_bonds_accepted": 1, "angle_from_the_leaving_atom": 112}, {"atoms": "Si2–O4", "group": "OH", "length_ang": 1.638, "bond_order": 0.79, "charge": -0.93, "hydrogen_bonds_accepted": 0, "angle_from_the_leaving_atom": 109}]}, {"point": "saddle 1", "what": "Between the two ends of its descents, Si2–O8 forms.", "unstable_mode_per_cm": "24i", "that_mode_mostly_changes": ["Si2–O8"], "free_energy_at_25_C_kJ_per_mol": {"ωB97M-V": 56.4, "PBE0-D3(BJ)": 58.5, "r²SCAN-D4": 54.3, "LC-ωPBE-D3(BJ)": 60.7, "ωB97M-V in C-PCM": 56.8}, "energy_without_thermal_terms_by_ωB97M-V_kJ_per_mol": -8.3, "centre": "Si2", "centre's_charge": 1.47, "centre's_neighbours": [{"atoms": "Si2–Sn5", "group": "SnH₃, which leaves", "length_ang": 2.582, "bond_order": 0.88, "charge": 0.42}, {"atoms": "Si2–O1", "group": "OH", "length_ang": 1.706, "bond_order": 0.66, "charge": -0.94, "hydrogen_bonds_accepted": 0, "angle_from_the_leaving_atom": 100}, {"atoms": "Si2–O3", "group": "OH", "length_ang": 1.682, "bond_order": 0.69, "charge": -0.88, "hydrogen_bonds_accepted": 1, "angle_from_the_leaving_atom": 118}, {"atoms": "Si2–O4", "group": "OH", "length_ang": 1.678, "bond_order": 0.69, "charge": -0.87, "hydrogen_bonds_accepted": 1, "angle_from_the_leaving_atom": 121}, {"atoms": "Si2–O8", "group": "OH₂", "length_ang": 2.166, "bond_order": 0.27, "charge": -0.73, "hydrogen_bonds_accepted": 0, "angle_from_the_leaving_atom": 82}], "other_imaginary_modes_counted_as_real_per_cm": ["73i"]}, {"point": "intermediate 1", "what": "an adduct", "molecules": "SiSnH₈O₄ + H₂O₂ + 2 H₂O", "free_energy_at_25_C_kJ_per_mol": {"ωB97M-V": 56.2, "PBE0-D3(BJ)": 57.5, "r²SCAN-D4": 53.0, "LC-ωPBE-D3(BJ)": 59.9, "ωB97M-V in C-PCM": 56.3}, "energy_without_thermal_terms_by_ωB97M-V_kJ_per_mol": -9.0, "centre": "Si2", "centre's_charge": 1.47, "centre's_neighbours": [{"atoms": "Si2–Sn5", "group": "SnH₃, which leaves", "length_ang": 2.587, "bond_order": 0.87, "charge": 0.41}, {"atoms": "Si2–O1", "group": "OH", "length_ang": 1.716, "bond_order": 0.64, "charge": -0.94, "hydrogen_bonds_accepted": 0, "angle_from_the_leaving_atom": 99}, {"atoms": "Si2–O3", "group": "OH", "length_ang": 1.686, "bond_order": 0.68, "charge": -0.88, "hydrogen_bonds_accepted": 1, "angle_from_the_leaving_atom": 119}, {"atoms": "Si2–O4", "group": "OH", "length_ang": 1.682, "bond_order": 0.69, "charge": -0.87, "hydrogen_bonds_accepted": 1, "angle_from_the_leaving_atom": 122}, {"atoms": "Si2–O8", "group": "OH₂", "length_ang": 2.072, "bond_order": 0.31, "charge": -0.72, "hydrogen_bonds_accepted": 0, "angle_from_the_leaving_atom": 83}]}, {"point": "saddle 2", "what": "Between the two ends of its descents, Si2–Sn5 breaks and H20 moves from O8 to O9.", "unstable_mode_per_cm": "457i", "that_mode_mostly_changes": ["O8–H20", "O9–H20"], "free_energy_at_25_C_kJ_per_mol": {"ωB97M-V": 69.6, "PBE0-D3(BJ)": 62.9, "r²SCAN-D4": 54.2, "LC-ωPBE-D3(BJ)": 76.3, "ωB97M-V in C-PCM": 70.8}, "energy_without_thermal_terms_by_ωB97M-V_kJ_per_mol": 9.1, "centre": "Si2", "centre's_charge": 1.65, "centre's_neighbours": [{"atoms": "Si2–Sn5", "group": "SnH₃, which leaves", "length_ang": 2.834, "bond_order": 0.63, "charge": 0.12}, {"atoms": "Si2–O1", "group": "OH", "length_ang": 1.686, "bond_order": 0.68, "charge": -0.86, "hydrogen_bonds_accepted": 1, "angle_from_the_leaving_atom": 91}, {"atoms": "Si2–O3", "group": "OH", "length_ang": 1.67, "bond_order": 0.73, "charge": -0.9, "hydrogen_bonds_accepted": 0, "angle_from_the_leaving_atom": 91}, {"atoms": "Si2–O4", "group": "OH", "length_ang": 1.682, "bond_order": 0.69, "charge": -0.87, "hydrogen_bonds_accepted": 1, "angle_from_the_leaving_atom": 91}, {"atoms": "Si2–O8", "group": "OH", "length_ang": 1.783, "bond_order": 0.49, "charge": -0.79, "hydrogen_bonds_accepted": 1, "angle_from_the_leaving_atom": 179}], "other_changing_bonds": [{"atoms": "O8–H20", "length_ang": 1.236, "bond_order": 0.39}, {"atoms": "O9–H20", "length_ang": 1.179, "bond_order": 0.45}]}, {"point": "intermediate 2", "what": "an intermediate with the bond broken and a new group on the centre", "molecules": "SiH₄O₄ + H₂O₂ + SnH₃⁻ + H₃O⁺ + H₂O", "free_energy_at_25_C_kJ_per_mol": {"ωB97M-V": 35.1, "PBE0-D3(BJ)": 31.1, "r²SCAN-D4": 20.8, "LC-ωPBE-D3(BJ)": 54.0, "ωB97M-V in C-PCM": 42.8}, "energy_without_thermal_terms_by_ωB97M-V_kJ_per_mol": -20.8, "centre": "Si2", "centre's_charge": 1.96, "centre's_neighbours": [{"atoms": "Si2–Sn5", "group": "SnH₃, which leaves", "length_ang": 4.479, "bond_order": 0, "charge": -0.17}, {"atoms": "Si2–O1", "group": "OH", "length_ang": 1.626, "bond_order": 0.77, "charge": -0.92, "hydrogen_bonds_accepted": 0, "angle_from_the_leaving_atom": 60}, {"atoms": "Si2–O3", "group": "OH", "length_ang": 1.622, "bond_order": 0.78, "charge": -0.93, "hydrogen_bonds_accepted": 0, "angle_from_the_leaving_atom": 85}, {"atoms": "Si2–O4", "group": "OH", "length_ang": 1.66, "bond_order": 0.68, "charge": -0.87, "hydrogen_bonds_accepted": 1, "angle_from_the_leaving_atom": 72}, {"atoms": "Si2–O9", "group": "OH", "length_ang": 1.632, "bond_order": 0.76, "charge": -0.91, "hydrogen_bonds_accepted": 0, "angle_from_the_leaving_atom": 162}], "imaginary_modes_counted_as_real_per_cm": ["26i"]}, {"point": "saddle 3", "what": "Between the two ends of its descents, Sn5–O7 forms, O6–O7 breaks and H24 moves from O10 to O6.", "unstable_mode_per_cm": "465i", "that_mode_mostly_changes": ["O6–O7", "Sn5–O7"], "free_energy_at_25_C_kJ_per_mol": {"ωB97M-V": 70.3, "PBE0-D3(BJ)": 60.3, "r²SCAN-D4": 27.3, "LC-ωPBE-D3(BJ)": 103.1, "ωB97M-V in C-PCM": 78.7}, "energy_without_thermal_terms_by_ωB97M-V_kJ_per_mol": 12.3, "centre": "Si2", "centre's_charge": 1.96, "centre's_neighbours": [{"atoms": "Si2–Sn5", "group": "SnH₃, which leaves", "length_ang": 4.48, "bond_order": 0, "charge": -0.14}, {"atoms": "Si2–O1", "group": "OH", "length_ang": 1.627, "bond_order": 0.77, "charge": -0.92, "hydrogen_bonds_accepted": 0, "angle_from_the_leaving_atom": 61}, {"atoms": "Si2–O3", "group": "OH", "length_ang": 1.622, "bond_order": 0.77, "charge": -0.92, "hydrogen_bonds_accepted": 0, "angle_from_the_leaving_atom": 59}, {"atoms": "Si2–O4", "group": "OH", "length_ang": 1.661, "bond_order": 0.68, "charge": -0.87, "hydrogen_bonds_accepted": 1, "angle_from_the_leaving_atom": 104}, {"atoms": "Si2–O9", "group": "OH", "length_ang": 1.631, "bond_order": 0.76, "charge": -0.91, "hydrogen_bonds_accepted": 0, "angle_from_the_leaving_atom": 145}], "other_changing_bonds": [{"atoms": "Sn5–O7", "length_ang": 2.956, "bond_order": 0.12}, {"atoms": "O6–O7", "length_ang": 1.572, "bond_order": 0.89}]}, {"point": "the products' complex", "molecules": "SiSnH₆O₄ + 4 H₂O", "free_energy_at_25_C_kJ_per_mol": {"ωB97M-V": -456.9, "PBE0-D3(BJ)": -442.0, "r²SCAN-D4": -456.5, "LC-ωPBE-D3(BJ)": -452.9, "ωB97M-V in C-PCM": -448.7}, "energy_without_thermal_terms_by_ωB97M-V_kJ_per_mol": -522.0, "centre": "Si2", "centre's_charge": 1.91, "centre's_neighbours": [{"atoms": "Si2–Sn5", "group": "SnH₃(O), which leaves", "length_ang": 3.379, "bond_order": 0, "charge": 1.06}, {"atoms": "Si2–O1", "group": "OH", "length_ang": 1.639, "bond_order": 0.75, "charge": -0.95, "hydrogen_bonds_accepted": 0}, {"atoms": "Si2–O3", "group": "OH", "length_ang": 1.647, "bond_order": 0.73, "charge": -0.92, "hydrogen_bonds_accepted": 0}, {"atoms": "Si2–O4", "group": "OH", "length_ang": 1.632, "bond_order": 0.76, "charge": -0.94, "hydrogen_bonds_accepted": 0}, {"atoms": "Si2–O6", "group": "O(Sn)", "length_ang": 1.627, "bond_order": 0.78, "charge": -1.03, "hydrogen_bonds_accepted": 1}]}], "barrier": {"at_25_C_kJ_per_mol": {"ωB97M-V": 70.3, "PBE0-D3(BJ)": 62.9, "r²SCAN-D4": 54.3, "LC-ωPBE-D3(BJ)": 103.1, "ωB97M-V in C-PCM": 78.7}, "range_over_the_methods_kJ_per_mol": 48.8, "that_range_as_percent_of_ωB97M-V's_barrier": 69, "by_ωB97M-V_it_runs": "from the separate reactants to saddle 3", "its_parts_by_ωB97M-V_kJ_per_mol": {"energy_in_a_vacuum": 13.9, "the_continuum": -1.6, "zero_point_energy": 2.4, "thermal_enthalpy": -3.7, "minus_T_times_entropy": 59.4}, "the_same_rise_by_the_structures'_B3LYP-D4_kJ_per_mol": 53.0}, "rates": [{"celsius": 25, "barrier_by_ωB97M-V_kJ_per_mol": 70.3, "log10_of_the_rate_per_second_with_1_mol_per_L_of_etchant": {"ωB97M-V": 0.5, "PBE0-D3(BJ)": 1.8, "r²SCAN-D4": 3.3, "LC-ωPBE-D3(BJ)": -5.3, "ωB97M-V in C-PCM": -1.0}, "log10_of_the_dilute_rate_constant_from_the_separate_reactants_by_ωB97M-V_L_per_mol_s": 0.5}, {"celsius": 80, "barrier_by_ωB97M-V_kJ_per_mol": 81.9, "log10_of_the_rate_per_second_with_1_mol_per_L_of_etchant": {"ωB97M-V": 0.8, "PBE0-D3(BJ)": 1.8, "r²SCAN-D4": 3.1, "LC-ωPBE-D3(BJ)": -4.1, "ωB97M-V in C-PCM": -0.5}}], "another_path": {"mechanism": "oxidation in several steps", "points": ["the reactants' complex", {"point": "saddle 4", "what": "Between the two ends of its descents, Si2–O6 forms and H17 moves from O6 to O10.", "unstable_mode_per_cm": "431i", "that_mode_mostly_changes": ["O6–H17", "O10–H17"], "free_energy_at_25_C_kJ_per_mol": {"ωB97M-V": 72.1, "PBE0-D3(BJ)": 70.2, "r²SCAN-D4": 59.2, "LC-ωPBE-D3(BJ)": 74.1, "ωB97M-V in C-PCM": 67.7}, "energy_without_thermal_terms_by_ωB97M-V_kJ_per_mol": 8.6, "centre": "Si2", "centre's_charge": 1.46, "centre's_neighbours": [{"atoms": "Si2–Sn5", "group": "SnH₃, which leaves", "length_ang": 2.583, "bond_order": 0.86, "charge": 0.4}, {"atoms": "Si2–O1", "group": "OH", "length_ang": 1.687, "bond_order": 0.68, "charge": -0.88, "hydrogen_bonds_accepted": 1, "angle_from_the_leaving_atom": 123}, {"atoms": "Si2–O3", "group": "OH", "length_ang": 1.72, "bond_order": 0.65, "charge": -0.94, "hydrogen_bonds_accepted": 0, "angle_from_the_leaving_atom": 92}, {"atoms": "Si2–O4", "group": "OH", "length_ang": 1.697, "bond_order": 0.66, "charge": -0.87, "hydrogen_bonds_accepted": 1, "angle_from_the_leaving_atom": 119}, {"atoms": "Si2–O6", "group": "O(O)", "length_ang": 1.981, "bond_order": 0.35, "charge": -0.45, "hydrogen_bonds_accepted": 1, "angle_from_the_leaving_atom": 87}], "other_changing_bonds": [{"atoms": "O6–H17", "length_ang": 1.243, "bond_order": 0.39}, {"atoms": "O10–H17", "length_ang": 1.178, "bond_order": 0.45}]}, {"point": "intermediate 3", "what": "an adduct", "molecules": "SiSnH₇O₅⁻ + H₃O⁺ + 2 H₂O", "free_energy_at_25_C_kJ_per_mol": {"ωB97M-V": 70.5, "PBE0-D3(BJ)": 63.8, "r²SCAN-D4": 47.3, "LC-ωPBE-D3(BJ)": 77.6, "ωB97M-V in C-PCM": 68.3}, "energy_without_thermal_terms_by_ωB97M-V_kJ_per_mol": 3.5, "centre": "Si2", "centre's_charge": 1.51, "centre's_neighbours": [{"atoms": "Si2–Sn5", "group": "SnH₃, which leaves", "length_ang": 2.634, "bond_order": 0.79, "charge": 0.36}, {"atoms": "Si2–O1", "group": "OH", "length_ang": 1.692, "bond_order": 0.67, "charge": -0.88, "hydrogen_bonds_accepted": 1, "angle_from_the_leaving_atom": 127}, {"atoms": "Si2–O3", "group": "OH", "length_ang": 1.768, "bond_order": 0.54, "charge": -0.85, "hydrogen_bonds_accepted": 1, "angle_from_the_leaving_atom": 92}, {"atoms": "Si2–O4", "group": "OH", "length_ang": 1.696, "bond_order": 0.66, "charge": -0.88, "hydrogen_bonds_accepted": 1, "angle_from_the_leaving_atom": 120}, {"atoms": "Si2–O7", "group": "O(O)", "length_ang": 1.788, "bond_order": 0.56, "charge": -0.58, "hydrogen_bonds_accepted": 0, "angle_from_the_leaving_atom": 78}]}, {"point": "saddle 5", "what": "Between the two ends of its descents, H21 moves from O9 to O3.", "unstable_mode_per_cm": "594i", "that_mode_mostly_changes": ["O3–H21", "O9–H21"], "free_energy_at_25_C_kJ_per_mol": {"ωB97M-V": 62.6, "PBE0-D3(BJ)": 56.8, "r²SCAN-D4": 41.7, "LC-ωPBE-D3(BJ)": 67.4, "ωB97M-V in C-PCM": 59.7}, "energy_without_thermal_terms_by_ωB97M-V_kJ_per_mol": 3.7, "note": "By ωB97M-V, with the thermal terms, it lies under a neighbouring minimum, and so is no barrier from that side.", "centre": "Si2", "centre's_charge": 1.48, "centre's_neighbours": [{"atoms": "Si2–Sn5", "group": "SnH₃, which leaves", "length_ang": 2.616, "bond_order": 0.82, "charge": 0.39}, {"atoms": "Si2–O1", "group": "OH", "length_ang": 1.685, "bond_order": 0.68, "charge": -0.88, "hydrogen_bonds_accepted": 1, "angle_from_the_leaving_atom": 125}, {"atoms": "Si2–O3", "group": "OH₂", "length_ang": 1.826, "bond_order": 0.47, "charge": -0.78, "hydrogen_bonds_accepted": 0, "angle_from_the_leaving_atom": 91}, {"atoms": "Si2–O4", "group": "OH", "length_ang": 1.69, "bond_order": 0.67, "charge": -0.88, "hydrogen_bonds_accepted": 1, "angle_from_the_leaving_atom": 122}, {"atoms": "Si2–O7", "group": "O(O)", "length_ang": 1.777, "bond_order": 0.57, "charge": -0.57, "hydrogen_bonds_accepted": 0, "angle_from_the_leaving_atom": 81}], "other_changing_bonds": [{"atoms": "O3–H21", "length_ang": 1.21, "bond_order": 0.42}, {"atoms": "O9–H21", "length_ang": 1.211, "bond_order": 0.42}]}, {"point": "intermediate 4", "what": "an adduct", "molecules": "SiSnH₈O₅ + 3 H₂O", "free_energy_at_25_C_kJ_per_mol": {"ωB97M-V": 51.0, "PBE0-D3(BJ)": 51.5, "r²SCAN-D4": 41.0, "LC-ωPBE-D3(BJ)": 56.0, "ωB97M-V in C-PCM": 53.0}, "energy_without_thermal_terms_by_ωB97M-V_kJ_per_mol": -7.2, "centre": "Si2", "centre's_charge": 1.48, "centre's_neighbours": [{"atoms": "Si2–Sn5", "group": "SnH₃, which leaves", "length_ang": 2.603, "bond_order": 0.83, "charge": 0.38}, {"atoms": "Si2–O1", "group": "OH", "length_ang": 1.67, "bond_order": 0.72, "charge": -0.91, "hydrogen_bonds_accepted": 0, "angle_from_the_leaving_atom": 122}, {"atoms": "Si2–O3", "group": "OH₂", "length_ang": 1.908, "bond_order": 0.38, "charge": -0.73, "hydrogen_bonds_accepted": 0, "angle_from_the_leaving_atom": 91}, {"atoms": "Si2–O4", "group": "OH", "length_ang": 1.682, "bond_order": 0.69, "charge": -0.88, "hydrogen_bonds_accepted": 1, "angle_from_the_leaving_atom": 121}, {"atoms": "Si2–O7", "group": "O(O)", "length_ang": 1.768, "bond_order": 0.58, "charge": -0.57, "hydrogen_bonds_accepted": 0, "angle_from_the_leaving_atom": 84}]}, {"point": "saddle 6", "what": "Between the two ends of its descents, Sn5–O7 forms, Si2–Sn5 breaks, O6–O7 breaks, H12 moves from O3 to O10, H13 moves from O4 to O6, H19 moves from O8 to O4 and H24 moves from O10 to O8.", "unstable_mode_per_cm": "491i", "that_mode_mostly_changes": ["O6–O7", "Sn5–O7"], "free_energy_at_25_C_kJ_per_mol": {"ωB97M-V": 95.8, "PBE0-D3(BJ)": 77.8, "r²SCAN-D4": 39.5, "LC-ωPBE-D3(BJ)": 118.2, "ωB97M-V in C-PCM": 99.1}, "energy_without_thermal_terms_by_ωB97M-V_kJ_per_mol": 40.9, "centre": "Si2", "centre's_charge": 1.61, "centre's_neighbours": [{"atoms": "Si2–Sn5", "group": "SnH₃(O), which leaves", "length_ang": 2.721, "bond_order": 0.59, "charge": 0.42}, {"atoms": "Si2–O1", "group": "OH", "length_ang": 1.66, "bond_order": 0.73, "charge": -0.91, "hydrogen_bonds_accepted": 0, "angle_from_the_leaving_atom": 124}, {"atoms": "Si2–O3", "group": "OH₂", "length_ang": 1.817, "bond_order": 0.45, "charge": -0.73, "hydrogen_bonds_accepted": 0, "angle_from_the_leaving_atom": 90}, {"atoms": "Si2–O4", "group": "OH", "length_ang": 1.673, "bond_order": 0.69, "charge": -0.88, "hydrogen_bonds_accepted": 1, "angle_from_the_leaving_atom": 121}, {"atoms": "Si2–O7", "group": "O(O)(Sn)", "length_ang": 1.693, "bond_order": 0.69, "charge": -0.61, "hydrogen_bonds_accepted": 0, "angle_from_the_leaving_atom": 68}], "other_changing_bonds": [{"atoms": "O3–H12", "length_ang": 1.033, "bond_order": 0.64}, {"atoms": "Sn5–O7", "length_ang": 2.611, "bond_order": 0.2}, {"atoms": "O6–O7", "length_ang": 1.71, "bond_order": 0.71}, {"atoms": "O10–H12", "length_ang": 1.52, "bond_order": 0.19}]}, "the products' complex"], "barrier_at_25_C_kJ_per_mol": {"ωB97M-V": 95.8, "PBE0-D3(BJ)": 77.8, "r²SCAN-D4": 59.2, "LC-ωPBE-D3(BJ)": 118.2, "ωB97M-V in C-PCM": 99.1}}, "net_reaction": {"about": "That bond's reaction with the neutral reagent, between separate molecules in the continuum with no explicit water, each at 1 mol/L but for water, which is pure. The path's own products may differ from these, as by taking up water. Against eight measured equilibria, ωB97M-V's net reactions are 28 kJ/mol (109%) too favourable for the four in which HF replaces a borate's OH, and 6 (47%) off on average for the rest.", "smiles": "OO + O[Si](O)(O)[SnH3] >> O + O[Si](O)(O)[O][SnH3]", "free_energy_at_25_C_kJ_per_mol": {"ωB97M-V": -469.2, "PBE0-D3(BJ)": -447.5, "r²SCAN-D4": -462.3, "LC-ωPBE-D3(BJ)": -464.8, "CCSD(T)": -482.7, "ωB97M-V in C-PCM": -462.3}, "energy_without_thermal_terms_by_ωB97M-V_kJ_per_mol": -485.6}, "other_saddles_or_held_points": {"about": "These are the structures' own B3LYP-D4 energies, with no thermal terms, above the reactants' complex. None is on the paths above.", "list": [{"between": ["the products' complex", "an intermediate with the bond broken and a new group on the centre"], "is_a_saddle": true, "energy_kJ_per_mol": 62.3, "changing_bonds_ang": ["Sn–O 2.94", "O–O 1.55"]}, {"between": ["intermediate 3", "an adduct"], "is_a_saddle": true, "energy_kJ_per_mol": 77.0, "changing_bonds_ang": ["Si–O 1.93", "O–H 1.14", "O–H 1.28"]}, {"between": ["intermediate 3", "an intermediate with the bond broken and a new group on the centre"], "is_a_saddle": true, "energy_kJ_per_mol": 78.0, "changing_bonds_ang": ["Si–Sn 3.15"]}, {"between": ["the reactants' complex", "the products' complex"], "is_a_saddle": true, "energy_kJ_per_mol": 86.7, "changing_bonds_ang": ["Si–Sn 2.75", "Si–O 1.78", "Sn–O 2.72", "O–O 1.65", "O–H 1.51"]}]}, "starts_in_the_search": 14126, "doubts": ["Some of these results are doubtful; see the notes after them."], "series": ["M(OH)₃–M′H₃, in which what changes is the elements M and M′", "Si(OH)₃–SnH₃ with each etchant"], "structures_ang": {"the separate cluster": ["O 0.741 -1.498 -1.306", "Si 0.299 0.005 -0.796", "O -0.812 0.553 -1.881", "O 1.630 0.961 -0.966", "Sn -0.602 -0.007 1.621", "H 0.103 -2.224 -1.229", "H -1.271 1.389 -1.703", "H 2.364 0.856 -0.341", "H -1.789 -1.231 1.830", "H 0.660 -0.303 2.747", "H -1.324 1.498 2.024"], "the reactants' complex": ["O 0.534 0.477 -1.814", "Si -0.485 1.346 -0.869", "O 0.198 1.541 0.647", "O -1.911 0.591 -0.588", "Sn -0.939 3.587 -2.038", "O 1.432 -1.945 -1.036", "O 0.420 -2.969 -1.037", "O -1.480 -1.834 0.536", "O 0.105 -0.611 2.366", "O 2.256 -2.052 1.484", "H 0.846 -0.417 -1.507", "H 1.088 1.926 0.687", "H -1.875 -0.319 -0.191", "H 0.504 4.507 -2.181", "H -1.568 3.356 -3.618", "H -2.071 4.530 -1.156", "H 1.809 -1.985 -0.105", "H -0.313 -2.569 -0.494", "H -0.999 -1.516 1.341", "H -2.197 -2.406 0.849", "H -0.121 -0.385 3.281", "H 0.134 0.240 1.867", "H 3.083 -1.577 1.655", "H 1.550 -1.517 1.921"], "saddle 1": ["O 1.854 -1.417 -1.750", "Si 0.592 -0.859 -0.747", "O 0.980 0.776 -0.676", "O 1.069 -1.739 0.601", "Sn -1.461 -1.558 -2.148", "O 0.309 0.236 3.072", "O 1.400 -0.708 3.101", "O -0.959 -0.274 0.648", "O -2.284 1.900 -0.273", "O 1.373 2.205 1.644", "H 1.731 -1.308 -2.704", "H 1.733 1.002 -1.245", "H 1.804 -2.344 0.414", "H -1.018 -2.085 -3.729", "H -2.327 -2.854 -1.421", "H -2.593 -0.277 -2.362", "H 0.727 1.047 2.655", "H 1.330 -1.139 2.209", "H -1.431 0.553 0.365", "H -0.631 -0.104 1.563", "H -1.665 2.618 -0.481", "H -2.567 1.566 -1.140", "H 1.205 1.754 0.782", "H 0.830 3.007 1.624"], "intermediate 1": ["O 1.856 -1.466 -1.632", "Si 0.570 -0.858 -0.674", "O 0.992 0.775 -0.688", "O 1.039 -1.702 0.703", "Sn -1.410 -1.639 -2.145", "O 0.205 0.365 3.038", "O 1.255 -0.613 3.194", "O -0.938 -0.235 0.604", "O -2.304 1.855 -0.367", "O 1.435 2.227 1.609", "H 1.755 -1.378 -2.591", "H 1.758 0.951 -1.257", "H 1.785 -2.299 0.539", "H -0.909 -2.090 -3.733", "H -2.200 -3.019 -1.482", "H -2.637 -0.445 -2.350", "H 0.684 1.144 2.622", "H 1.235 -1.082 2.317", "H -1.432 0.566 0.275", "H -0.639 -0.023 1.524", "H -1.714 2.595 -0.585", "H -2.606 1.523 -1.229", "H 1.255 1.775 0.749", "H 0.966 3.074 1.558"], "saddle 2": ["O 0.295 1.125 0.436", "Si -1.094 0.171 0.423", "O -2.601 0.890 0.389", "O -0.877 -1.497 0.381", "Sn -1.137 0.132 3.256", "O 1.657 2.519 -1.397", "O 2.501 1.553 -2.045", "O -1.095 0.162 -1.360", "O 0.867 -0.521 -2.591", "O 1.220 -2.625 -1.060", "H 0.647 1.358 1.308", "H -2.983 1.115 1.249", "H -0.842 -1.926 1.248", "H 0.117 1.012 4.106", "H -1.015 -1.422 4.055", "H -2.558 0.775 4.053", "H 1.122 1.967 -0.756", "H 3.254 1.449 -1.433", "H -1.489 0.946 -1.771", "H -0.097 -0.169 -2.009", "H 1.563 0.162 -2.402", "H 1.134 -1.364 -2.111", "H 0.450 -2.342 -0.513", "H 0.959 -3.471 -1.456"], "intermediate 2": ["O -2.729 1.185 0.208", "Si -1.910 0.729 -1.120", "O -1.655 -0.863 -1.293", "O -0.409 1.435 -1.149", "Sn -0.086 0.192 2.935", "O 1.418 -2.246 -1.218", "O 0.444 -2.241 -0.168", "O 2.896 0.873 1.109", "O -2.866 1.243 -2.339", "O 1.964 0.361 -1.175", "H -2.272 1.160 1.083", "H -0.951 -1.339 -0.799", "H -0.335 2.385 -0.962", "H -0.646 0.146 4.641", "H -0.995 -1.301 2.523", "H -1.496 1.232 2.466", "H 0.893 -2.430 -2.023", "H 0.380 -3.181 0.089", "H 2.148 0.698 1.737", "H 1.040 0.777 -1.190", "H -2.634 1.004 -3.248", "H 3.596 0.252 1.370", "H 2.375 0.558 -0.230", "H 1.831 -0.629 -1.245"], "saddle 3": ["O -2.245 1.612 0.184", "Si -1.733 0.874 -1.173", "O -1.469 -0.719 -1.021", "O -0.302 1.522 -1.713", "Sn -0.715 -0.930 2.799", "O 1.558 -2.070 -0.946", "O 0.755 -1.615 0.328", "O 2.389 0.704 1.036", "O -2.933 1.147 -2.243", "O 2.052 0.430 -1.468", "H -1.857 1.328 1.043", "H -0.744 -1.049 -0.439", "H -0.224 2.487 -1.784", "H -0.232 -0.509 4.470", "H -2.380 -1.395 3.257", "H -1.186 0.769 2.417", "H 0.842 -2.439 -1.498", "H 0.732 -2.431 0.870", "H 1.875 -0.106 1.231", "H 1.148 0.861 -1.624", "H -2.790 0.921 -3.174", "H 3.283 0.531 1.372", "H 2.290 0.647 -0.485", "H 1.888 -0.572 -1.439"], "the products' complex": ["O 0.733 1.762 -1.096", "Si 1.521 0.998 0.122", "O 2.742 1.975 0.641", "O 2.306 -0.338 -0.390", "Sn -0.951 1.705 2.315", "O 0.484 0.625 1.318", "O -0.375 -1.955 1.349", "O 1.121 -1.705 -2.388", "O -1.325 -1.783 -1.172", "O -1.795 0.900 -1.479", "H -0.206 1.478 -1.264", "H 2.501 2.799 1.088", "H 1.897 -0.866 -1.126", "H -0.545 3.325 1.979", "H -0.705 1.209 3.923", "H -2.404 1.166 1.610", "H 0.014 -1.045 1.380", "H 0.383 -2.557 1.399", "H 0.207 -1.829 -2.034", "H 1.474 -2.600 -2.505", "H -2.012 -2.441 -1.358", "H -1.040 -1.934 -0.230", "H -1.710 -0.079 -1.368", "H -2.314 1.190 -0.713"], "saddle 4": ["O -0.056 -1.559 -0.591", "Si 1.035 -0.273 -0.574", "O 1.841 -0.627 -2.052", "O 0.381 1.227 -1.024", "Sn 3.248 -0.336 0.757", "O 0.133 0.099 1.151", "O 0.582 1.357 1.684", "O -2.640 -2.088 0.177", "O -2.277 1.930 -0.813", "O -2.278 0.292 1.251", "H 0.134 -2.201 -1.291", "H 1.292 -0.645 -2.853", "H 0.772 1.601 -1.829", "H 4.092 1.169 0.732", "H 4.373 -1.484 0.122", "H 3.068 -0.739 2.424", "H -1.106 0.179 1.217", "H 0.465 1.957 0.918", "H -1.694 -2.007 -0.095", "H -2.666 -2.828 0.803", "H -2.341 2.872 -0.594", "H -1.314 1.756 -0.944", "H -2.596 -0.598 0.916", "H -2.448 0.948 0.508"], "intermediate 3": ["O -1.094 0.487 -0.929", "Si 0.072 0.884 0.230", "O -0.485 -0.479 1.208", "O 1.578 0.168 -0.082", "Sn -0.186 2.561 2.245", "O 0.708 2.351 -2.015", "O 0.474 2.445 -0.544", "O 1.939 -2.452 -0.675", "O -0.458 -2.776 0.198", "O -1.912 -1.959 -1.759", "H -1.027 1.058 -1.712", "H -0.129 -0.500 2.109", "H 2.196 0.743 -0.557", "H -0.347 1.754 3.773", "H 1.110 3.679 2.485", "H -1.598 3.553 2.135", "H 0.239 3.146 -2.323", "H 1.910 -1.483 -0.458", "H 0.497 -2.805 -0.166", "H 2.640 -2.826 -0.119", "H -0.488 -1.843 0.688", "H -1.069 -2.620 -0.606", "H -2.868 -2.060 -1.633", "H -1.702 -1.024 -1.495"], "saddle 5": ["O 1.431 0.201 -0.261", "Si -0.021 0.927 0.190", "O -0.348 -0.554 1.208", "O -1.311 0.545 -0.832", "Sn -0.341 2.472 2.277", "O 0.784 2.398 -1.973", "O 0.346 2.497 -0.558", "O 2.162 -2.408 -0.624", "O -0.326 -2.763 0.218", "O -1.791 -1.957 -1.838", "H 1.918 0.728 -0.914", "H -1.113 -0.482 1.799", "H -1.501 1.225 -1.496", "H 1.168 2.964 2.955", "H -1.213 3.932 1.994", "H -1.180 1.681 3.567", "H 1.557 2.990 -1.967", "H 1.995 -1.444 -0.472", "H 0.616 -2.822 -0.117", "H 2.853 -2.653 0.011", "H -0.348 -1.669 0.737", "H -0.900 -2.630 -0.593", "H -2.739 -2.154 -1.790", "H -1.698 -1.024 -1.522"], "intermediate 4": ["O -1.740 1.597 -0.806", "Si -0.238 0.910 -0.552", "O -1.201 -0.701 -0.206", "O 0.434 0.090 -1.858", "Sn 0.864 0.793 1.803", "O 0.610 2.984 -2.078", "O 0.720 2.386 -0.730", "O 2.201 -1.992 -1.309", "O -2.921 -0.494 1.790", "O 0.201 -2.847 0.313", "H -1.719 2.560 -0.905", "H -0.672 -1.544 -0.016", "H 0.971 0.669 -2.422", "H -0.201 0.144 2.998", "H 2.241 -0.248 1.802", "H 1.416 2.295 2.441", "H 1.547 3.139 -2.290", "H -2.387 -0.115 2.510", "H 1.639 -1.218 -1.544", "H 2.942 -1.620 -0.806", "H -3.623 0.158 1.633", "H -1.885 -0.617 0.525", "H -0.201 -3.652 -0.046", "H 1.002 -2.677 -0.246"], "saddle 6": ["O -1.751 1.507 -0.964", "Si -0.279 0.809 -0.648", "O -1.123 -0.733 -0.187", "O 0.431 0.037 -1.950", "Sn 0.956 0.865 1.776", "O 0.797 3.103 -1.905", "O 0.734 2.155 -0.483", "O 2.180 -2.095 -1.433", "O -2.833 -0.538 1.749", "O 0.265 -2.814 0.324", "H -1.710 2.464 -1.115", "H -0.572 -1.585 0.009", "H 1.018 0.620 -2.457", "H -0.040 -0.015 2.892", "H 2.454 0.013 1.682", "H 1.290 2.370 2.539", "H 0.398 3.904 -1.526", "H -2.328 -0.172 2.495", "H 1.633 -1.312 -1.670", "H 2.970 -1.728 -1.006", "H -3.539 0.107 1.583", "H -1.820 -0.647 0.549", "H -0.174 -3.626 0.026", "H 1.044 -2.691 -0.281"]}, "notes_on_the_results": {"doubts": ["For saddle 1: the surface is so flat that the vibrations don't confirm it as a saddle."]}, "run_times": ["search by a learned potential (OrbMol-v2) plus a model of solvation, 3 runs (24 atoms): 324 to 867 s each on 32 vCPUs (AMD EPYC, Intel Xeon).", "convergence of saddles, with the descents to their ends, by B3LYP-D4 in C-PCM water, in PySCF, 16 runs (24 atoms): 229 to 1,206 s each on 8 vCPUs (AMD EPYC, Intel Xeon).", "relaxation of the lowest candidates by B3LYP-D4 in C-PCM water, in PySCF, 7 runs (24 atoms): 154 to 537 s each on 8 vCPUs (AMD EPYC).", "vibrations by B3LYP-D4 in C-PCM water, in PySCF, 12 runs (24 atoms): 497 to 1,104 s each on 16 vCPUs (AMD EPYC, Intel Xeon).", "def2-TZVPD single points in PySCF, in four functionals in SMD water, and in ωB97M-V also in C-PCM and a vacuum, 20 runs (3 to 24 atoms): 18 to 942 s each on 4 vCPUs (AMD EPYC, Intel Xeon).", "search by a learned potential (OrbMol-v2) plus a model of solvation, 4 runs (11 to 13 atoms): 86 to 167 s each on 16 vCPUs (AMD EPYC).", "relaxation of the lowest candidates by B3LYP-D4 in C-PCM water, in PySCF, 5 runs (3 to 13 atoms): 17 to 194 s each on 4 vCPUs (AMD EPYC).", "vibrations by B3LYP-D4 in C-PCM water, in PySCF, 5 runs (3 to 13 atoms): 7 to 256 s each on 4 vCPUs (AMD EPYC, Intel Xeon).", "search by a learned potential (OrbMol-v2) plus a model of solvation, 2 runs (3 to 4 atoms): 10 to 60 s each on 4 vCPUs (AMD EPYC)."]}